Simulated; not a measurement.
{"formula": "La3Pd20Si6", "space_group": "Fm-3m", "property": "plasma frequency and Fermi velocity", "method": {"name": "r²SCAN", "program": "The DFT code and BoltzTraP2 26.3.1", "known_error": "In our tests on 28 metals, its plasma frequencies missed the measured ones by 13% in the median and were mostly too high, most of all in the magnets Fe and FeSn, at 1.7 and 2.6 times the measured."}, "notes": ["BoltzTraP2 interpolated the bands from 286 irreducible k-points. The sums over the Fermi surface are at 300 K, without spin–orbit coupling. The plasma frequency is Drude's, unscreened. All electrons are taken to have one mean free path λ, which isn't calculated. Correlations that make electrons heavier are left out."], "structure": {"cell": {"a": 12.36}, "sites": [["La", "4a", 0, 0, 0], ["La", "8c", 0.25, 0.25, 0.25], ["Pd", "32f", 0.3859, 0.3859, 0.3859], ["Pd", "48h", 0, 0.1738, 0.1738], ["Si", "24e", 0.2675, 0, 0]], "relaxed_in": "r²SCAN", "starting_structure": "a calculated one from the Materials Project"}, "values": {"plasma_frequency_eV": 2.79, "rms_fermi_velocity_1e5_m_per_s": 3.71, "resistivity_times_mean_free_path_1e-16_ohm_m2": 25.3}, "ground_state": {"method": "r²SCAN", "program": "dft", "energy_above_hull_meV_per_atom": 0, "magnetic_order": "none"}, "notes_on_the_results": {"notes": ["On their own k-mesh, these sums have 0.35 states per eV and atom at the Fermi level."]}, "run_times": {"this_property": ["r²SCAN single point with band energies, 9 runs (29 atoms, 5×5×5 k-mesh): from 17 s (bands at 16 k-points) to 4.1 min (bands at 320 k-points) on 16 vCPUs (Intel Xeon), summing to 18 min.", "BoltzTraP2, band interpolation and Boltzmann transport, 5 runs (29 atoms, 8 bands): from 2 s (16 irreducible k-points) to 4 s (286 irreducible k-points) on 4 vCPUs (AMD EPYC), summing to 13 s.", "Together these used 4.7 vCPU-hours."]}}